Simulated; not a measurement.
{"material": "amorphous Sc₀.₆Ti₀.₄O₁.₇ on SiGe", "family": "amorphous insulators on silicon, germanium and other cubic channels", "design": {"channel": "SiGe", "host": "Sc", "guest": "Ti", "share": 0.4, "nitrogen": 0}, "what": "band alignment of amorphous Sc₀.₆Ti₀.₄O₁.₇ and SiGe(001), as the mean of 10 stacks", "method": "A stack is periodic, with two abrupt interfaces on SiGe(001), and has no native oxide, interlayer, hydrogen or fixed charge. The insulator has just enough extra anions to take the electrons of the faces' cut bonds. The channel is an unstrained, ordered cell of eight atoms, and not a random alloy. The insulator was melted and quenched between the faces by the learned potential PET-MAD, with every mass set to 25 u, under restraints that keep the channel whole, its back bonds free of anions, the anions apart and the film unpolarised. Then r²SCAN relaxed it for up to about eight steps at one k-point, with the channel's inner planes held, and lined up the two sides by the potentials at their atoms. The insulator's edges are medians over 6 cells of the glass alone, which PET-MAD quenched and r²SCAN relaxed. They are from PBE0 with 1/ε∞ of exact exchange, in one snapshot of PET-MAD's zero-point and 300 K vibrations. The channel's edges are HSE06's at r²SCAN's lattice, with the valence edge raised as spin–orbit coupling raises r²SCAN's. The code is our DFT code, but for the channel's lattice and spin–orbit shift and the glass's ε∞, which are VASP's. The optical permittivity is from r²SCAN in VASP.", "check_against_measurements": {"summary": "This method failed its check, against internal photoemission from one group on 12 channels and photoemission from seven groups on silicon. Between channels, a change in the insulator's conduction edge over the channel's valence edge was 0.68 eV off (root mean square), where 0.5 was allowed and predicting no change gives 0.70. A change of insulator was 0.69 eV off for electrons, against 0.64, and 0.87 for holes, against 0.92. Without silica, both were about twice as far off as predicting no change. Against internal photoemission, the conduction edges of insulators other than silica lay 0.5 eV too low on silicon, on average, and 0.5 eV too high on germanium. Barriers for holes were 0.7 eV too high on average, and Al₂O₃'s and HfO₂'s on silicon 0.9 to 2.3 eV too high. Nine of the alloy channels weren't compared, SiGe among them. The channel's gap, which the barrier for electrons subtracts, is unchecked, as are the density, the permittivity and the bonds.", "properties": {}}, "caveats": ["The potential feels no long-range field, and it sets where the ions near the interface end up, and so the interface's dipole. Melting eight pairs again in r²SCAN moved their mean barriers by up to 0.7 eV, and the standard errors leave that out.", "A stack has a gap if r²SCAN gives it over 0.3 eV at its one k-point. The others are averaged in, and the mean is unsound if they are the majority.", "By our own rule, a cell is partly crystallised if its cations' strongest Bragg peak is over half a perfect crystal's. Glassy ones have 0.15 to 0.4 of it, and some lie between.", "The hybrid's gaps of these glasses can miss those of real films by about 2 eV either way. Silica's is 9.9 eV against a measured 8.9 (Afanas'ev and Stesmans, 2000)."], "percent_of_stacks_with_a_gap": 60.0, "channel_gap_ev": 0.881, "values": {"electron_barrier_ev": 1.162, "hole_barrier_ev": 3.19, "insulator_gap_ev": 5.233, "density_g_cm3": 3.516, "optical_permittivity": 4.293}, "standard_errors_of_sampling": {"electron_barrier_ev": 0.138, "hole_barrier_ev": 0.135, "insulator_gap_ev": 0.055, "density_g_cm3": 0.031, "optical_permittivity": 0.073}, "standard_deviation_between_stacks_ev": 0.418, "with_the_glass_edges_from": {"r2scan": {"electron_barrier_ev": 0.401, "hole_barrier_ev": 2.402}, "hse06": {"electron_barrier_ev": 0.982, "hole_barrier_ev": 3.041}, "dielectric_dependent_pbe0_at_rest": {"electron_barrier_ev": 1.289, "hole_barrier_ev": 3.35}}, "partly_crystallised_but_counted_with_the_rest": {"stacks": "0 of 10", "cells_of_the_glass": "0 of 6"}, "definitions": "The barrier for holes is the channel's valence edge less the insulator's, and that for electrons is the insulator's conduction edge less the channel's. By our own rule, the glass's valence edge passes over one filled level for every 20 anions, which in oxides usually puts it 0.2 to 0.7 eV under the highest, and with nitrogen can put it further. Its conduction edge passes over up to as many empty levels that are spread over fewer than ten atoms.", "run_times": ["r²SCAN and HSE06 on the channel's crystal in our DFT code (8 atoms): 40 s on 16 vCPUs (AMD EPYC).", "melt, quench and vibrations of the glass with PET-MAD, 6 runs (108 atoms): 1,281 to 2,616 s each on 4 vCPUs (AMD EPYC, Intel Xeon).", "r²SCAN relaxation of the glass in our DFT code, 6 runs (108 atoms): 129 to 663 s each on 16 vCPUs (AMD EPYC, Intel Xeon).", "levels of the glass in our DFT code, once with HSE06 and twice with dielectric-dependent PBE0, 6 runs (108 atoms): 391 to 522 s each on 16 vCPUs (AMD EPYC, Intel Xeon).", "melt and quench of the insulator on the channel with PET-MAD, 10 runs (231 atoms): 591 to 1,131 s each on 16 vCPUs (AMD EPYC, Intel Xeon).", "r²SCAN relaxation of the stack in our DFT code, 10 runs (231 atoms): 208 to 783 s each on 16 vCPUs (AMD EPYC, Intel Xeon)."]}